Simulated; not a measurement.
{"formula": "KNpF6", "space_group": "P-31c", "property": "Bader charges", "method": {"name": "r²SCAN+U (U = 1 eV on Np), with Bader's analysis of the density", "program": "our DFT code", "known_error": "In our tests on over 100 crystals, our DFT code's and VASP's mean charges of an element differed by 0.01 e in the median, and by about 0.3 e at most, in perchlorates, where our DFT code's match a calculation with all the electrons."}, "notes": ["A Bader charge is not an oxidation state: in a salt it's usually smaller, and in an alloy it also counts how the atoms share the space.", "Our own script averages the atoms' charges, and gives any maximum of the density on a bond between two like atoms of a non-metal or metalloid to those atoms.", "The values leave out spin–orbit coupling.", "The remaining notes are on the crystal's structure and ground state.", "The ground state's moments on neptunium are the spins alone, without the orbital moments that spin–orbit coupling brings. The real moments on neptunium, and their order, may be quite different, or they may vanish.", "With spin–orbit coupling a gap in r²SCAN+U is usually too narrow, so it needn't be nearer the real one than the gap without.", "r²SCAN+U can choose the wrong magnetic order, or give one to a crystal that really has none."], "caution": "The crystal's structure or ground state is in some doubt; see the notes after the results.", "values": {"mean_charges_e": {"K": 0.93, "Np": 3.05, "F": -0.66}, "mean_basin_volumes_Å3": {"K": 20.0, "Np": 15.2, "F": 18.1}}, "structure": {"cell": {"a": 5.473, "c": 12.374}, "sites": [["K", "2c", "1/3", "2/3", 0.25], ["Np", "2b", 0, 0, 0], ["F", "12i", 0.005, 0.3027, 0.1019]], "relaxed_in": "r²SCAN+U (U = 1 eV on Np)", "starting_structure": "a calculated one from the Alexandria database"}, "ground_state": {"method": "r²SCAN+U", "program": "our DFT code", "energy_above_hull_meV_per_atom": 5, "magnetic_order": "ferromagnetic", "kind_of_order_is_decided_in_this_method": false}, "notes_on_the_results": {"notes": ["The basins leave out 11% of the cell, where the density is under 0.001 electrons per bohr³.", "The remaining notes are on the crystal's structure and ground state.", "The magnetic order is undecided, since the lowest states are too close to rank with confidence."]}, "run_times": {"this_property": ["Our DFT code, r²SCAN+U single point with Bader charges (16 atoms, 150 k-points, spin-polarised): 52 s on 16 vCPUs (Intel Xeon)."]}}